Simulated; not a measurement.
{"material": "amorphous Al₉₁Mg₉ oxide", "nominal_atomic_percent": {"Al": 37.07, "Mg": 3.67, "O": 59.27}, "how_its_cells_were_made": "The learned potential PET-MAD-S 1.6 cooled 6 melts of about 102 atoms (starting temperature 2900 to 3300 K) at 63 to 73 K/ps, with its pressure corrected to DFT's, to 45% of their starting temperature, and then to 300 K in a few ps. VASP, in r²SCAN+rVV10 without spin, then relaxed each glass's atoms and volume at 0 K. Springs kept the hot anions from pairing. So fast a quench leaves more disorder than a real glass has, and the composition may really crystallise or unmix.", "cell": "Number 6 of 6. One cell's values scatter about the glass's.", "atoms_in_the_cell": {"Al": 38, "Mg": 3, "O": 60}, "structure": {"method": "A learned potential's quench, last relaxed in r²SCAN+rVV10 by our DFT code.", "cubic_cell_side_angstrom": 10.145, "positions_angstrom": {"Al": [[4.66, 3.92, 3.49], [7.57, 3.25, 8.7], [9.68, 1.64, 5.88], [8.2, 8.27, 4.47], [9.68, 5.53, 3.37], [4.3, 6.1, 6.75], [4.75, 0.54, 6.84], [5.55, 9.47, 1.31], [1.89, 2.85, 3.96], [4.1, 6.52, 2.56], [7.57, 0.27, 7.86], [0.41, 10.13, 3.67], [4.72, 0.99, 3.77], [5.86, 4.56, 1.21], [0.35, 3.5, 1.61], [0.34, 3.57, 8.42], [7.52, 3.65, 4.0], [6.13, 7.82, 7.15], [9.55, 1.27, 10.06], [1.41, 6.3, 7.73], [2.85, 3.56, 6.86], [2.26, 5.63, 4.73], [5.8, 3.1, 6.38], [8.97, 7.36, 7.91], [3.03, 3.03, 0.93], [8.67, 8.66, 0.14], [7.35, 1.84, 1.79], [2.62, 5.97, 0.46], [4.95, 8.32, 4.48], [7.34, 0.67, 4.72], [3.37, 8.53, 9.04], [1.86, 7.9, 3.34], [2.5, 0.23, 1.42], [8.71, 5.57, 0.23], [8.85, 4.57, 6.4], [0.18, 8.95, 6.39], [5.33, 2.04, 9.64], [6.85, 7.0, 2.22]], "Mg": [[2.24, 0.95, 8.54], [5.76, 6.94, 9.67], [2.35, 0.23, 5.83]], "O": [[5.41, 7.04, 5.7], [4.56, 3.39, 1.75], [0.62, 3.87, 3.29], [4.79, 8.64, 10.11], [6.26, 3.56, 9.84], [9.84, 3.13, 6.82], [3.6, 2.13, 9.72], [2.6, 6.29, 6.35], [3.34, 5.05, 3.47], [1.84, 4.35, 0.73], [8.38, 2.23, 4.54], [1.83, 4.42, 8.07], [5.73, 1.87, 7.91], [7.18, 8.46, 1.1], [8.45, 9.09, 8.57], [9.53, 5.08, 1.65], [3.41, 9.65, 7.58], [7.32, 3.87, 7.06], [0.92, 1.45, 4.53], [5.7, 5.58, 2.8], [6.08, 9.54, 7.38], [8.84, 8.0, 6.07], [2.38, 6.89, 9.15], [9.79, 5.71, 7.33], [0.88, 6.49, 3.97], [6.63, 9.04, 4.71], [5.93, 3.83, 4.73], [0.75, 2.12, 9.31], [8.62, 4.87, 4.68], [4.41, 5.77, 0.67], [3.4, 7.43, 4.1], [0.62, 0.46, 6.85], [4.11, 9.88, 4.95], [6.27, 0.97, 0.59], [2.36, 9.75, 9.97], [4.48, 4.32, 6.87], [0.63, 7.91, 7.67], [9.11, 2.28, 1.32], [6.47, 0.99, 3.12], [7.08, 3.52, 2.29], [1.15, 8.95, 4.88], [2.49, 7.05, 1.83], [2.02, 3.96, 5.37], [5.34, 8.01, 2.65], [5.74, 1.46, 5.51], [3.66, 2.42, 3.95], [8.88, 9.82, 3.89], [8.21, 1.61, 8.89], [9.6, 9.94, 0.75], [8.25, 0.63, 6.31], [9.0, 4.18, 9.3], [4.67, 7.17, 8.06], [1.49, 9.44, 2.52], [7.05, 5.89, 0.73], [4.14, 0.23, 2.17], [7.24, 6.83, 8.05], [9.31, 7.07, 9.79], [8.32, 7.0, 3.24], [1.88, 1.99, 1.85], [3.18, 1.84, 6.83]]}}, "density": {"method": "The volume that VASP's r²SCAN+rVV10 gave after the learned potential's quench.", "known_error": "It was 4% from the measured density (root mean square) in 45 oxide glasses and dense films.", "g_per_cm3": 3.27}, "thermal_conductivity": {"method": "Calculated by the harmonic theory of Allen and Feldman, in r²SCAN+rVV10 without spin, by our plane-wave PAW DFT code. That relaxed the cell's atoms again at its volume, to 0.003 eV/Å, and found its force constants by perturbation theory, at 500 eV and Γ. They were interpolated to 4×4×4 wavevectors, with the long-ranged forces of the Born charges. A mode's diffusivity sums its couplings to the others by the heat flux, and we gave that sum's delta function a Gaussian's standard deviation of 1.5 meV, which is four spacings of the lower half of the modes. The modes have Bose–Einstein statistics, and the structure is frozen at every temperature. Anharmonicity, the long free paths of sound waves, any electrons' heat and a film's interfaces are left out.", "known_error": "It usually reads low, and it failed its check on films. For about 55 bulk oxide glasses at room temperature, it gave a median 0.8 of the measured value, and 0.65 to 1.1 for eight in ten. About a quarter of those were measured as diffusivities, which we multiplied by our own heat capacities. For 19 oxide and nitride films the median was 0.8 too, but that range was 0.5 to 1.6, and it predicted the changes between one laboratory's films no better than assuming none. In–Zn and In–Ga–Zn oxides read 0.45 to 0.75, and no oxide of Hf or Zr could be checked. Other temperatures are nearly unchecked, and the cold values can be much lower still, as Si₃N₄'s was at 100 K.", "cautions": ["Some of these results are doubtful; see the notes after them."], "at_300_k_w_per_m_k": 1.58, "along_x_y_and_z_at_300_k_w_per_m_k": [1.58, 1.67, 1.49], "by_temperature_w_per_m_k": {"100 K": 0.577, "150 K": 0.936, "200 K": 1.22, "250 K": 1.42, "300 K": 1.58, "400 K": 1.77, "500 K": 1.89, "600 K": 1.96}, "notes_on_the_results": {"cautions": ["In this cell, halving or doubling the Gaussian changes the value at 100 K by 11%."]}}, "dielectric_response": {"method": "Perturbation theory in r²SCAN+rVV10 by our DFT code, on a shifted 2×2×2 mesh, with the ions' part from the harmonic modes at Γ. One soft mode can dominate that part in a cell.", "known_error": "These weren't themselves checked against measurements. In 356 oxide cells both constants were a median 2% above those of a method in VASP, whose static constant erred by about 25% against measured oxides. That one was 1.6 to 1.8 times too high for five of nine films with much La or Zr, and only 0.4 to 0.6 of the four highest measured constants, those of Nb₂O₅, SrTa₂O₆, LaLuO₃ and a bismuth borate.", "electronic_dielectric_constant": 2.88, "static_dielectric_constant": 9.81, "mean_born_charges_e": {"Al": 2.77, "Mg": 2.04, "O": -1.86}}, "run_times": ["r²SCAN+rVV10 relaxation, perturbation theory with a field and Allen–Feldman sums in our DFT code (101 atoms): 332 s on 16 vCPUs (AMD EPYC)."]}